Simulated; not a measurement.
{"material": "amorphous SiO₂/largely crystalline HfO₂ with an oxide layer of 75% Sc and 25% P", "family": "dipole layers between amorphous silica and largely crystalline hafnia", "design": {"dopant": "P", "codopant": "Sc", "share": 75}, "added_cations_1e14_per_cm2": {"P": 1.81, "Sc": 5.44}, "method": "Learned potentials made this structure. NEP89 quenched the two films, and PET-MAD relaxed them, and then, with every mass set to 25 u, melted the middle of the stack at 5000 K, held it at 3200 K for 4.5 ps, cooled it to 1400 K in 9 ps and then to 100 K, and relaxed it. r²SCAN at 500 eV (PAW, Γ point, dipole correction) then relaxed it for up to 12 steps, towards 0.12 eV/Å. Atoms tagged 0 stayed where the potentials put them, and those tagged 2 moved as one body. The undoped stacks' and crystalline oxides' values were calculated beforehand in the DFT code, with the same PAW files. A threshold shift is the vacuum step of a blank, which is the same stack with a layer of HfO₂, less this stack's. In trials with P alone, no chain of bonds joined the silica to the hafnia in 3 of 16 cells. The shift of such a cell is that of two separate faces with the oxide between them, and not of a bonded gate stack.", "check_against_measurements": "This method missed its check: for six elements, differences between mean shifts were 0.32 V off, where 0.25 was allowed and predicting no change gives 0.44. That supports a large change's direction, and not its size. The other quantities are unchecked. No measured shift was compared for P. Measured with Sc alone, in other stacks: −0.05 V for a whole film of its oxide, with fixed charge taken out (Adachi et al., ECS Transactions 11(4), 157, 2007).", "limits": "There is no silicon channel, gate metal or fixed charge, and the layer was put at the interface by hand. The potentials have no explicit long-range electrostatics. PET-MAD's energies favour large dipoles more than r²SCAN's do, so it probably exaggerates differences between layers. The slab's free faces can set its gap. The melt's height is fixed by an assumed volume for each oxide, which the added thickness mostly repeats.", "note": "This is one small glass. Its step scatters from glass to glass by 0.6 to 1.2 V, depending on the layer, so only the mean of many is a prediction. A state's shares are as the DFT code divides it among the atoms, and another division would give other shares.", "zero_of_the_shifts": "The blank only adds HfO₂ to HfO₂, which should shift nothing, yet its vacuum step lies 0.26 ± 0.05 V from that of the stack with no layer, for an unknown cause. So the zero of these shifts is unsure by about that much, and those from the blank were mostly more negative than the measured ones. This layer's mean shift is negative from the blank and positive from the stack with no layer, so the calculation doesn't show which way it moves a threshold.", "threshold_shift_of_all_cells_V": {"mean": -0.219, "standard_error": 0.077, "cells": 128, "mean_from_the_stack_with_no_layer": 0.046}, "r2SCAN": {"vacuum_step_hafnia_less_silica_eV": -0.839, "slab_gap_eV": 3.722, "highest_filled_state_shares": {"O": 0.96, "Si": 0.0, "Hf": 0.04, "P": 0.0, "Sc": 0.0}, "lowest_empty_state_shares": {"O": 0.29, "Si": 0.01, "Hf": 0.22, "P": 0.0, "Sc": 0.47}, "threshold_shift_V": -0.437, "largest_force_left_eV_per_angstrom": 0.079, "dopants": {"P": {"effective_coordination_number": 3.96, "oxygen_bond_angstrom": 1.537, "share_of_its_oxygens_on_Si": 0.25, "share_of_its_oxygens_on_Hf": 0.5}, "Sc": {"effective_coordination_number": 4.56, "oxygen_bond_angstrom": 2.054, "share_of_its_oxygens_on_Si": 0.4, "share_of_its_oxygens_on_Hf": 0.6}}, "Si_O_Si_bridges": 40, "oxygens_on_one_Si": 16, "O_O_bonds": 0}, "structure_from_the_learned_potentials": {"cell_angstrom": [10.5, 10.5, 29.0], "elements": "O O O O O O Si O Si Si Si O O O O O Si Si Si O O O O O O Si Si Si O O O Si O O O O Si O O O O Si O O O O Si Si O O Si Si O O Si O O O O O Si Si Si Si O O O Si O O O Si O O Hf O O Hf Hf Hf O O O Hf O O O O Hf O O O Hf O O Hf O O O O Hf O Hf O O Hf O O O O O O Hf Hf Hf O Hf Hf O O O Hf Hf O Hf O O O Hf O Hf O O O O O O O O Hf Hf O O Hf P O O O Sc O O P Sc Sc O O Sc O Sc O Sc O O O O O", "tags": "0100011001001011101011011001110111101000011011110111000011000001101010102222111211211221221221212221112212222111221111111222111212112121212222111111111111111111111111", "positions_angstrom": [[2.609, 7.785, 8.179], [7.828, 4.886, 11.487], [5.663, 5.964, 8.396], [4.306, 8.141, 6.231], [8.296, 1.01, 6.068], [7.558, 7.631, 12.148], [9.956, 1.138, 12.281], [8.242, 5.737, 7.391], [5.286, 4.387, 8.33], [0.738, 6.043, 11.038], [10.488, 8.053, 6.345], [6.395, 3.799, 7.32], [5.185, 2.977, 12.236], [2.153, 3.563, 5.611], [5.06, 3.917, 9.865], [1.212, 9.793, 9.386], [4.485, 6.004, 13.365], [8.825, 5.439, 5.905], [1.298, 8.205, 9.006], [3.838, 4.085, 7.668], [5.042, 1.119, 10.242], [6.136, 9.477, 14.36], [0.274, 1.742, 5.901], [9.215, 3.568, 9.597], [5.113, 0.573, 16.159], [6.728, 1.001, 6.398], [0.624, 3.317, 6.145], [5.927, 1.769, 11.438], [7.741, 6.85, 9.67], [9.778, 0.392, 10.82], [6.477, 1.127, 8.026], [5.863, 0.142, 9.197], [1.244, 5.507, 12.493], [6.903, 9.903, 10.206], [7.318, 2.344, 10.842], [6.797, 8.0, 7.415], [0.306, 3.51, 9.244], [1.538, 8.068, 5.827], [9.853, 0.628, 8.095], [2.889, 5.972, 6.156], [6.051, 10.086, 5.974], [4.798, 8.568, 14.517], [0.888, 2.038, 9.664], [4.785, 4.361, 5.251], [6.251, 0.744, 12.643], [2.804, 3.307, 11.423], [4.251, 3.939, 11.277], [0.202, 0.562, 9.468], [9.567, 6.902, 5.607], [0.924, 4.755, 10.067], [9.076, 8.342, 17.512], [8.143, 6.492, 11.187], [9.976, 4.324, 5.575], [4.895, 9.647, 8.295], [7.15, 6.618, 8.208], [6.222, 2.207, 5.414], [5.08, 7.843, 15.951], [1.427, 7.343, 10.375], [7.487, 4.775, 5.142], [0.604, 3.731, 7.699], [3.409, 4.463, 6.134], [5.507, 8.925, 6.977], [6.265, 3.812, 5.7], [8.448, 3.459, 11.019], [4.692, 7.596, 13.241], [0.049, 7.833, 7.997], [9.551, 2.806, 12.103], [2.859, 7.511, 6.595], [9.744, 6.544, 11.282], [9.984, 9.557, 5.996], [1.524, 3.866, 17.729], [9.77, 0.587, 6.488], [8.907, 3.595, 21.844], [1.914, 8.846, 21.851], [7.157, 10.26, 22.33], [3.657, 1.2, 23.858], [0.218, 4.953, 20.128], [3.111, 3.877, 16.192], [0.825, 1.849, 17.593], [5.409, 2.347, 23.432], [1.128, 10.29, 15.474], [7.58, 2.244, 19.598], [3.663, 8.892, 23.809], [1.5, 9.078, 19.443], [6.968, 5.134, 16.041], [1.91, 6.124, 22.042], [7.16, 6.451, 23.854], [0.056, 8.393, 18.133], [7.159, 5.01, 22.328], [1.91, 3.597, 21.847], [2.872, 1.97, 16.774], [5.412, 3.593, 21.845], [3.658, 10.259, 22.333], [5.589, 7.005, 18.825], [8.909, 8.844, 21.848], [6.942, 5.584, 18.191], [0.161, 6.451, 23.856], [5.408, 0.873, 22.044], [7.16, 1.202, 23.854], [3.32, 5.622, 17.291], [2.076, 5.132, 19.238], [1.462, 7.826, 15.041], [8.908, 2.348, 23.429], [3.66, 3.642, 23.803], [3.726, 4.586, 20.14], [1.911, 7.596, 23.434], [1.91, 0.874, 22.043], [0.159, 1.202, 23.856], [3.661, 6.449, 23.854], [1.862, 0.355, 18.488], [7.944, 9.379, 18.206], [4.592, 1.598, 19.223], [0.159, 10.261, 22.332], [3.66, 5.01, 22.328], [8.804, 0.498, 19.377], [9.0, 0.258, 13.256], [3.856, 0.435, 17.875], [5.606, 3.152, 19.761], [8.338, 6.926, 17.7], [10.262, 2.202, 19.32], [10.463, 10.114, 20.24], [5.41, 7.596, 23.43], [1.909, 2.347, 23.432], [0.158, 8.892, 23.807], [6.68, 9.623, 16.438], [5.312, 9.418, 17.918], [8.783, 8.894, 15.966], [8.909, 0.871, 22.041], [3.943, 7.461, 17.76], [5.408, 8.845, 21.845], [9.019, 3.958, 15.879], [7.105, 10.225, 20.297], [5.41, 6.122, 22.039], [3.626, 9.38, 19.614], [7.157, 8.893, 23.804], [1.873, 3.796, 14.661], [7.159, 3.644, 23.806], [9.719, 0.546, 17.529], [0.156, 3.644, 23.803], [0.159, 5.012, 22.329], [8.91, 7.596, 23.433], [8.91, 6.123, 22.042], [2.321, 7.142, 19.082], [9.087, 3.733, 19.743], [6.282, 4.335, 14.936], [8.689, 4.252, 17.819], [5.082, 3.44, 15.313], [7.591, 0.806, 15.74], [5.747, 8.898, 19.803], [7.243, 4.855, 20.082], [3.352, 9.409, 14.553], [2.092, 9.132, 15.473], [1.411, 3.246, 12.733], [6.073, 1.379, 14.628], [0.938, 1.342, 12.825], [7.388, 3.325, 14.521], [1.331, 5.891, 14.436], [5.936, 5.315, 13.818], [9.54, 0.274, 15.456], [10.168, 2.36, 15.858], [7.457, 9.597, 12.085], [10.085, 5.332, 15.16], [3.451, 5.694, 14.543], [2.736, 8.987, 16.898], [4.249, 5.452, 11.877], [5.6, 4.092, 18.067]]}, "structure_after_r2SCAN": {"cell_angstrom": [10.5, 10.5, 29.0], "elements": "O O O O O O Si O Si Si Si O O O O O Si Si Si O O O O O O Si Si Si O O O Si O O O O Si O O O O Si O O O O Si Si O O Si Si O O Si O O O O O Si Si Si Si O O O Si O O O Si O O Hf O O Hf Hf Hf O O O Hf O O O O Hf O O O Hf O O Hf O O O O Hf O Hf O O Hf O O O O O O Hf Hf Hf O Hf Hf O O O Hf Hf O Hf O O O Hf O Hf O O O O O O O O Hf Hf O O Hf P O O O Sc O O P Sc Sc O O Sc O Sc O Sc O O O O O", "tags": "0100011001001011101011011001110111101000011011110111000011000001101010102222111211211221221221212221112212222111221111111222111212112121212222111111111111111111111111", "positions_angstrom": [[2.609, 7.785, 8.179], [7.802, 4.845, 11.431], [5.663, 5.964, 8.396], [4.306, 8.141, 6.231], [8.296, 1.01, 6.068], [7.581, 7.566, 12.15], [9.929, 1.113, 12.218], [8.242, 5.737, 7.391], [5.286, 4.387, 8.33], [0.757, 6.015, 11.018], [10.488, 8.053, 6.345], [6.395, 3.799, 7.32], [5.196, 2.972, 12.194], [2.153, 3.563, 5.611], [5.088, 3.86, 9.832], [1.244, 9.794, 9.357], [4.545, 5.978, 13.224], [8.825, 5.439, 5.905], [1.298, 8.202, 9.004], [3.838, 4.085, 7.668], [5.019, 1.108, 10.216], [6.284, 9.36, 14.173], [0.274, 1.742, 5.901], [9.23, 3.544, 9.57], [5.236, 0.481, 15.998], [6.728, 1.001, 6.398], [0.624, 3.317, 6.145], [5.92, 1.753, 11.399], [7.76, 6.844, 9.66], [9.793, 0.38, 10.761], [6.477, 1.127, 8.026], [5.865, 0.132, 9.196], [1.309, 5.465, 12.443], [6.879, 9.886, 10.221], [7.316, 2.302, 10.797], [6.797, 8.0, 7.415], [0.322, 3.494, 9.24], [1.538, 8.068, 5.827], [9.853, 0.628, 8.095], [2.889, 5.972, 6.156], [6.051, 10.086, 5.974], [4.902, 8.515, 14.348], [0.922, 2.029, 9.648], [4.785, 4.361, 5.251], [6.219, 0.734, 12.606], [2.812, 3.235, 11.364], [4.246, 3.889, 11.219], [0.233, 0.559, 9.442], [9.567, 6.902, 5.607], [0.957, 4.74, 10.038], [9.22, 8.27, 17.298], [8.154, 6.448, 11.17], [9.976, 4.324, 5.575], [4.895, 9.647, 8.295], [7.15, 6.618, 8.208], [6.222, 2.207, 5.414], [5.182, 7.779, 15.771], [1.414, 7.343, 10.374], [7.487, 4.775, 5.142], [0.604, 3.731, 7.699], [3.409, 4.463, 6.134], [5.507, 8.925, 6.977], [6.265, 3.812, 5.7], [8.435, 3.426, 10.974], [4.748, 7.566, 13.059], [0.049, 7.833, 7.997], [9.531, 2.774, 12.058], [2.859, 7.511, 6.595], [9.754, 6.451, 11.279], [9.984, 9.557, 5.996], [1.685, 3.771, 17.585], [9.77, 0.587, 6.488], [9.056, 3.481, 21.636], [2.063, 8.732, 21.642], [7.306, 10.146, 22.121], [3.806, 1.086, 23.65], [0.352, 4.855, 19.931], [3.244, 3.798, 16.074], [0.972, 1.758, 17.399], [5.558, 2.233, 23.224], [1.278, 10.276, 15.359], [7.713, 2.156, 19.388], [3.812, 8.777, 23.601], [1.638, 9.001, 19.243], [7.078, 5.114, 15.85], [2.059, 6.01, 21.833], [7.309, 6.337, 23.645], [0.202, 8.313, 17.908], [7.308, 4.896, 22.12], [2.059, 3.482, 21.638], [3.025, 1.883, 16.597], [5.561, 3.479, 21.637], [3.808, 10.145, 22.124], [5.724, 6.916, 18.636], [9.058, 8.73, 21.639], [7.082, 5.511, 18.006], [0.31, 6.337, 23.647], [5.557, 0.759, 21.835], [7.308, 1.087, 23.646], [3.453, 5.551, 17.133], [2.217, 5.065, 19.081], [1.571, 7.811, 14.898], [9.057, 2.234, 23.221], [3.81, 3.528, 23.595], [3.876, 4.507, 19.942], [2.06, 7.481, 23.225], [2.059, 0.76, 21.834], [0.308, 1.088, 23.648], [3.81, 6.335, 23.646], [1.996, 0.293, 18.327], [8.094, 9.306, 18.001], [4.74, 1.532, 19.04], [0.308, 10.147, 22.124], [3.809, 4.896, 22.119], [8.949, 0.407, 19.185], [8.957, 0.221, 13.162], [3.99, 0.353, 17.726], [5.769, 3.073, 19.561], [8.461, 6.866, 17.492], [10.392, 2.103, 19.121], [10.602, 10.012, 20.032], [5.559, 7.482, 23.221], [2.058, 2.233, 23.223], [0.308, 8.778, 23.599], [6.818, 9.543, 16.261], [5.454, 9.334, 17.743], [8.91, 8.83, 15.756], [9.058, 0.757, 21.833], [4.076, 7.38, 17.591], [5.557, 8.731, 21.636], [9.111, 3.886, 15.698], [7.254, 10.131, 20.09], [5.559, 6.008, 21.831], [3.772, 9.325, 19.457], [7.306, 8.779, 23.596], [1.98, 3.759, 14.572], [7.308, 3.53, 23.597], [9.874, 0.453, 17.333], [0.305, 3.529, 23.594], [0.308, 4.897, 22.12], [9.059, 7.482, 23.224], [9.059, 6.009, 21.833], [2.462, 7.072, 18.912], [9.234, 3.637, 19.543], [6.384, 4.317, 14.753], [8.818, 4.195, 17.63], [5.2, 3.408, 15.153], [7.708, 0.755, 15.621], [5.902, 8.8, 19.615], [7.39, 4.769, 19.884], [3.476, 9.378, 14.412], [2.22, 9.103, 15.337], [1.435, 3.199, 12.698], [6.181, 1.394, 14.557], [0.89, 1.305, 12.818], [7.479, 3.3, 14.321], [1.44, 5.863, 14.371], [6.008, 5.294, 13.646], [9.665, 0.228, 15.291], [10.273, 2.307, 15.678], [7.385, 9.532, 12.128], [10.183, 5.254, 15.005], [3.548, 5.671, 14.426], [2.871, 8.925, 16.757], [4.232, 5.418, 11.758], [5.747, 4.014, 17.859]]}, "run_times": ["melt and quench of 2 cells with the learned potential PET-MAD, 64 runs (166 atoms): 2,189 to 5,757 s each on 4 vCPUs (AMD EPYC, Intel Xeon).", "r²SCAN relaxation, 128 runs (166 atoms): 149 to 872 s each on 16 vCPUs (AMD EPYC, Intel Xeon).", "HSE06 single point, 4 runs (166 atoms): 520 to 951 s each on 16 vCPUs (AMD EPYC, Intel Xeon)."]}